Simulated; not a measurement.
{"formula": "Rb4UNp3S8", "space_group": "R-3m", "property": "Mössbauer parameters", "of": {"nucleus": "237Np"}, "method": {"name": "r²SCAN+rVV10", "program": "dft", "known_error": "In our tests its isomer shifts missed 6 measured ones by 6 mm/s on average, of a range of 92."}, "notes": ["The parameters are for atoms at rest. They are calculated with harder PAW data than usual. Velocities are for the γ ray of 59.54 keV. The coupling is eQVzz, for the ground level's tabulated quadrupole moment Q of +3886 mb (Stone, IAEA, INDC(NDS)-0833, 2021).", "The isomer shift is against NpAl₂, from the density at the nucleus by a straight line that is fitted to the measured shifts of 6 sites. So few sites, of which only one is in a metal, make the known error itself unsure. The one of Np(VI) was missed by 16 mm/s when it was left out of the fit. We haven't compared this nucleus's calculated couplings with measured ones.", "Spin–orbit coupling is left out, which can move the gradients at and beside U and Np. In our tests it moved some heavy elements' by next to nothing, and Bi's in Bi₂Se₃ by over half.", "The gradients are those of the magnetic state, whose order, uneven filling of the orbitals or slight distortion can give a site a gradient or an asymmetry that the structure's symmetry forbids.", "The remaining notes are on the crystal's structure and ground state.", "A partly filled 5f shell has several states in r²SCAN, and a calculation can end in one that is up to 0.1 eV per atom above the lowest, with another gap and another ranking of the magnetic orders.", "The ground state's moments on uranium and neptunium are the spins alone, without the orbital moments that spin–orbit coupling brings. The real moments on uranium and neptunium, and their order, may be quite different, or they may vanish.", "r²SCAN puts the filled 5f levels of uranium and neptunium too high and the empty ones too low, which can close a gap.", "r²SCAN+rVV10 can give a metal moments that are too large, or that the real one lacks, and can choose the wrong order."], "caution": "The crystal's structure or ground state is in some doubt; see the notes after the results.", "structure": {"cell": {"a": 8.314, "c": 22.866}, "sites": [["Rb", "3a", 0, 0, 0], ["Rb", "9e", 0.5, 0, 0], ["U", "3b", 0, 0, 0.5], ["Np", "9d", 0.5, 0, 0.5], ["S", "6c", 0, 0, 0.2327], ["S", "18h", 0.1658, 0.8342, 0.5659]], "relaxed_in": "r²SCAN+rVV10", "starting_structure": "a calculated one from the Alexandria database"}, "values": {"sites": {"Np": {"isomer_shift_mm_per_s": 23, "quadrupole_coupling_mm_per_s": null}}}, "ground_state": {"method": "r²SCAN+rVV10", "program": "dft", "energy_above_hull_meV_per_atom": 0, "magnetic_order": "antiferromagnetic"}, "notes_on_the_results": {"notes": ["At Np the calculation gives a quadrupole coupling eQVzz of +28.18 mm/s, from Vzz = +14.4 at 55° to its shortest bond (to S) and η = 0.11 (a coarser mesh of k-points changes it by 1.72 mm/s), with Vzz in 10²¹ V/m².", "No quadrupole coupling is given as a value, since the f shell may be partly filled, and this calculation can't be relied on for which of its orbitals are filled.", "No hyperfine field is given, since at Np it usually comes mostly from the 5f electrons' orbital moment, which needs spin–orbit coupling.", "The remaining notes are on the crystal's structure and ground state.", "The ground state's bands, in r²SCAN+rVV10, touch or overlap only slightly, and that functional can close a real gap.", "Spin–orbit coupling takes the ground state's density of states at the Fermi level from 0.05 to 0.08 per eV per atom."]}, "run_times": {"this_property": ["r²SCAN+rVV10 single point with electric field gradients, with its SCF unconverged (32 atoms, 196 k-points, spin-polarised, 800 eV cutoff): 53 min on 32 vCPUs (Intel Xeon).", "r²SCAN+rVV10 single point with electric field gradients, 2 runs (32 atoms, spin-polarised, 800 eV cutoff): 28 min (64 k-points) and 47 min (196 k-points) on 32 vCPUs (Intel Xeon).", "Together these used 69 vCPU-hours."]}}